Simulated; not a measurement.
{"formula": "V2Cl3F", "space_group": "C2/m", "property": "relaxed structure and formation energy", "method": {"name": "r²SCAN+U+rVV10 (U = 1 eV on V)", "program": "dft", "known_error": "On oxides and halides with a U in our tests, it missed measured formation enthalpies by 0.03 eV per atom and volumes by 2% on average. Its competing phases and elements may have used any of our builds. Put on one zero, their energies agreed within 0.13 meV per atom in nine of ten, but about one magnetic run in fifty ended in another state."}, "notes": ["A learned potential took the relaxation's first steps, and DFT finished it. No distortion of lower symmetry was looked for, except any that an order of spins or orbitals brings, so the crystal may be unstable against one.", "The hull is built from a list of measured and predicted phases of these elements, in the same method. Most of those were relaxed by a learned potential and then loosely by DFT, which in a few left the potential's cell as it was.", "The energies of the metals with a U, and of O₂, F₂ and Cl₂, each have a shift that is fitted to measured formation enthalpies.", "In our tests on fluorides of Cr and Co, the method favoured the metal's higher valence by about 0.2 eV per metal atom, which bears on the energy above the hull.", "A label such as V1 counts that element's sites, in the structure's order.", "The formation energy is relative to V's fitted energy, Cl₂'s fitted energy and F₂'s fitted energy.", "Our list of phases has no other structure of this formula, so none was compared.", "A non-collinear magnetic order, of which none was calculated, may be lower.", "In our tests on five chlorides and bromides, the gap in r²SCAN with a U was up to 1.5 eV too narrow. We have tested no fluoride, whose gap may be several eV too narrow.", "r²SCAN+U+rVV10 can choose the wrong magnetic order, or give one to a crystal that really has none."], "values": {"formation_energy_eV_per_atom": -1.913, "energy_above_hull_meV_per_atom": 52, "band_gap_eV": 3.13, "gap_is_direct": false, "least_direct_gap_eV": 3.19, "density_g_per_cm3": 2.98, "volume_Å3_per_atom": 21.11, "magnetic_order": "antiferromagnetic", "kind_of_order_is_decided_in_this_method": true, "net_moment_μB_per_formula_unit": 0.0, "dimensions_of_bonding": 2, "is_polar": false, "nearest_neighbours_Å": {"V–F": 2.08, "V–Cl": 2.46}, "neighbours": {"V1": "2 F at 2.15 Å (110° apart) and 4 Cl (1 at 2.46, 1 at 2.48 and 2 at 2.49 Å) [VF₂Cl₄ octahedron, angles 80 to 110°]", "V2": "1 F at 2.08 Å and 5 Cl (4 at 2.48 and 1 at 2.50 Å) [VFCl₅ octahedron, angles 85 to 92°]", "Cl1": "3 V at 2.48 Å", "Cl2": "3 V (2 at 2.48 and 1 at 2.50 Å)", "Cl3": "3 V (1 at 2.46 and 2 at 2.49 Å)", "F": "3 V (1 at 2.08 and 2 at 2.15 Å)"}, "shortest_distances_of_other_pairs_Å": {"V–V": 3.35}, "lowest_mixture_of_other_formulas": [{"formula": "VCl2", "space_group": "P-3m1", "share_of_atoms": 0.75, "formation_energy_eV_per_atom": -1.623, "structure_is_from": "the Materials Project"}, {"formula": "VF2", "space_group": "P4_2/mnm", "share_of_atoms": 0.25, "formation_energy_eV_per_atom": -2.994, "structure_is_from": "the Materials Project"}], "energy_above_that_mixture_meV_per_atom": 52}, "structure": {"cell": {"a": 15.63, "b": 3.519, "c": 11.586, "beta": 127.32}, "sites": [["V", "4i", 0.2303, 0, 0.1116], ["V", "4i", 0.2685, 0, 0.6419], ["Cl", "4i", 0.1097, 0, 0.1838], ["Cl", "4i", 0.3594, 0, 0.524], ["Cl", "4i", 0.3714, 0, 0.0776], ["F", "4i", 0.2043, 0, 0.7553]], "relaxed_in": "r²SCAN+U+rVV10 (U = 1 eV on V)", "before_relaxation": {"source": "a calculated one from the Alexandria database", "space_group": "C2/m", "cell": {"a": 17.031, "b": 3.607, "c": 12.248, "beta": 127.31}, "sites": [["V", "4i", 0.2291, 0, 0.1111], ["V", "4i", 0.2708, 0, 0.646], ["Cl", "4i", 0.1183, 0, 0.1856], ["Cl", "4i", 0.3453, 0, 0.5179], ["Cl", "4i", 0.3587, 0, 0.0716], ["F", "4i", 0.2136, 0, 0.7594]]}}, "notes_on_the_results": {"notes": ["Through its 4 Cl and 2 F, V1 shares edges with 6 V. Through its 5 Cl and 1 F, V2 shares edges with 6 V.", "The strongest bonds, judged by their lengths, form layers, and the shortest contact between those is Cl–Cl at 3.49 Å.", "Occupations of the d shells' natural orbitals, out of 1 for each spin, with U = 1 eV on V: V1, majority 0.99 × 2, 0.98, 0.15, 0.13 and minority 0.12, 0.11, 0.04 × 2, 0.03; V2, majority 0.99 × 2, 0.98, 0.16, 0.15 and minority 0.13, 0.12, 0.04 × 3.", "The band gap is indirect, from the zone-boundary point k = (0.5, 0.5, −0.5) to a point near k = (0.99, 0.21, −0.53). The least direct gap lies at a point near k = (0.6, 0, −0.13). Here k is in the reciprocal axes of the conventional cell."]}, "run_times": {"relaxation_and_ground_state": ["The learned potential PET-OMat, first guess at the structure, which DFT may not use (12 atoms): 7 s on 4 vCPUs (AMD EPYC).", "r²SCAN+U+rVV10 single point, 10 runs (12 atoms): from 12 s (48 k-points, light settings) to 26 s (48 k-points, spin-polarised, light settings) on 4 vCPUs (Intel Xeon), summing to 3.1 min.", "r²SCAN+U+rVV10 single point, 25 runs (spin-polarised, light settings): from 7 s (24 atoms, 20 k-points) to 21 s (24 atoms, 48 k-points) on 16 vCPUs (Intel Xeon), summing to 4.6 min.", "r²SCAN+U+rVV10 relaxation, 6 runs (spin-polarised): from 7 s (12 atoms, 48 k-points, 2 steps) to 36 s (12 atoms, 192 k-points, 2 steps) on 16 vCPUs (Intel Xeon), summing to 2.4 min.", "r²SCAN+U+rVV10 single point with band energies, 3 runs (12 atoms, 192 k-points, spin-polarised): from 21 s (bands at 15 k-points) to 41 s (bands at 91 k-points) on 16 vCPUs (Intel Xeon), summing to 99 s.", "Together these used 2.5 vCPU-hours."]}}